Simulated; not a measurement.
{"formula": "SrPdO3", "space_group": "P6_3mc", "property": "effective masses", "method": {"name": "r²SCAN without spin–orbit coupling or phonons, as the bare bands' conductivity masses, averaged over each edge's carriers at 300 K", "program": "The DFT code and BoltzTraP2 26.3.1", "known_error": "We have no test on the edges of a gap that may lie between d levels, whose masses depend strongly on the functional."}, "notes": ["A carrier's mass is the harmonic mean over directions.", "The distance to the next band is the least at one k-point, among the states within 0.1 eV of the edge.", "Coordinates of k are in the reciprocal axes of the conventional cell.", "The remaining notes are on the crystal's structure and ground state.", "In our tests on compounds of Rh, Ir, Pd, Pt or Au with oxygen or a halogen, the gap in r²SCAN was typically 30 to 50% narrower than HSE06's, which may itself be too wide."], "caution": "Some of these results are doubtful; see the notes after them.", "values": {"electron_mass_mₑ": 2.4, "electron_masses_by_direction_mₑ": {"in the ab plane": 3.7, "along c": 1.4}, "electron_density_of_states_mass_mₑ": 7.4, "effective_density_of_conduction_states_at_300_K_per_cm3": 5.1e+20, "conduction_bottom_at": "near k = (0.5, 0, 0.41)", "distance_to_the_next_conduction_band_eV": 0.0, "hole_mass_mₑ": 2.8, "hole_masses_by_direction_mₑ": {"in the ab plane": 4.0, "along c": 1.7}, "hole_density_of_states_mass_mₑ": 5.8, "effective_density_of_valence_states_at_300_K_per_cm3": 3.5e+20, "valence_top_at": "M", "distance_to_the_next_valence_band_eV": 0.17}, "structure": {"cell": {"a": 5.5, "c": 5.32}, "sites": [["Sr", "2b", "1/3", "2/3", 0], ["Pd", "2a", 0, 0, 0.123], ["O", "6c", 0.1576, 0.8424, 0.3698]], "relaxed_in": "r²SCAN", "starting_structure": "a calculated one from the Open Quantum Materials Database"}, "ground_state": {"method": "r²SCAN", "program": "dft", "energy_above_hull_meV_per_atom": 33, "magnetic_order": "none"}, "notes_on_the_results": {"notes": ["The gap of these bands, 1.88 eV, is well under HSE06's with spin–orbit coupling, 3.27, so their edges may be other states than the real ones, or have other shapes.", "The remaining notes are on the crystal's structure and ground state.", "Another structure of this formula, one from OQMD in space group C222_1, lies 24 meV per atom below the crystal."]}, "run_times": {"this_property": ["r²SCAN single point with band energies, 3 runs (10 atoms, 5×5×5 k-mesh): from 8 s (bands at 1 k-point) to 20 s (bands at 107 k-points) on 4 vCPUs (AMD EPYC), summing to 41 s.", "r²SCAN single point with band energies, 4 runs (10 atoms, 5×5×5 k-mesh): from 6 s (bands at 166 k-points) to 14 s (bands at 320 k-points) on 16 vCPUs (AMD EPYC), summing to 42 s.", "BoltzTraP2, band interpolation and Boltzmann transport (10 atoms, 6 bands, 507 irreducible k-points): 37 s on 4 vCPUs (AMD EPYC).", "Together these used 16 vCPU-minutes."]}}